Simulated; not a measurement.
{"formula": "C10H20I8S4", "space_group": "P-1", "property": "effective masses", "method": {"name": "r²SCAN+rVV10 without spin–orbit coupling or phonons, as the bare bands' conductivity masses, averaged over each edge's carriers at 300 K", "program": "The DFT code and BoltzTraP2 26.3.1", "known_error": "We have no test on crystals of molecules or on bands as narrow as its electrons', whose masses depend strongly on the functional, and whose real carriers often hop as small polarons."}, "notes": ["A carrier's mass is the harmonic mean over directions.", "The distance to the next band is the least at one k-point, among the states within 0.1 eV of the edge.", "Spin–orbit coupling on its heavy atoms can change the masses markedly.", "Coordinates of k are in the reciprocal axes of the conventional cell.", "The remaining notes are on the crystal's structure and ground state.", "In a crystal of molecules, the gap in r²SCAN+rVV10 was typically 35 to 45% narrower than by G₀W₀ in our tests.", "With spin–orbit coupling a gap in r²SCAN+rVV10 is usually too narrow, so it needn't be nearer the real one than the gap without."], "structure": {"cell": {"a": 8.367, "b": 8.976, "c": 10.145, "alpha": 65.22, "beta": 79.14, "gamma": 82.7}, "sites": [["C", "2i", 0.0586, 0.1775, 0.3157], ["C", "2i", 0.1082, 0.7434, 0.7193], ["C", "2i", 0.2212, 0.3322, 0.0278], ["C", "2i", 0.3447, 0.4892, 0.7614], ["C", "2i", 0.3451, 0.4548, 0.9219], ["H", "2i", 0.0694, 0.1452, 0.4303], ["H", "2i", 0.08, 0.0662, 0.2945], ["H", "2i", 0.0976, 0.3759, 0.0035], ["H", "2i", 0.124, 0.7264, 0.8293], ["H", "2i", 0.2019, 0.8236, 0.641], ["H", "2i", 0.2458, 0.2111, 0.0242], ["H", "2i", 0.3242, 0.5693, 0.938], ["H", "2i", 0.3844, 0.3799, 0.7399], ["H", "2i", 0.4248, 0.5878, 0.6884], ["H", "2i", 0.468, 0.4055, 0.9455], ["S", "2i", 0.1423, 0.5443, 0.7085], ["S", "2i", 0.225, 0.3112, 0.213], ["I", "2i", 0.195, 0.6663, 0.4023], ["I", "2i", 0.2291, 0.8274, 0.0929], ["I", "2i", 0.2476, 0.1483, 0.6625], ["I", "2i", 0.4798, 0.0828, 0.2818]], "relaxed_in": "r²SCAN+rVV10", "starting_structure": "a measured one from the Crystallography Open Database"}, "values": {"electron_mass_mₑ": 7.5, "electron_masses_by_direction_mₑ": {"at 15° from the normal to the ab plane": 3.8, "at 20° from [1−10]": 8.9, "at 10° from [110]": 38}, "electron_density_of_states_mass_mₑ": 9.4, "effective_density_of_conduction_states_at_300_K_per_cm3": 7.2e+20, "conduction_bottom_at": "zone-boundary point k = (0, 0, 0.5)", "distance_to_the_next_conduction_band_eV": 0.0, "hole_mass_mₑ": 2.4, "hole_masses_by_direction_mₑ": {"at 9° from [10−1]": 1.0, "at 25° from the normal to the ac plane": 3.8, "at 16° from [111]": 33}, "hole_density_of_states_mass_mₑ": 3.4, "effective_density_of_valence_states_at_300_K_per_cm3": 1.6e+20, "valence_top_at": "zone-boundary point k = (0.5, 0, 0.5)", "distance_to_the_next_valence_band_eV": 0.12}, "ground_state": {"method": "r²SCAN+rVV10", "program": "dft", "energy_above_hull_meV_per_atom": 35, "magnetic_order": "none"}, "run_times": {"this_property": ["r²SCAN+rVV10 single point with band energies, 5 runs (42 atoms, 18 k-points): from 47 s (bands at 294 k-points) to 2.2 min (bands at 320 k-points) on 16 vCPUs (Intel Xeon), summing to 7.2 min.", "BoltzTraP2, band interpolation and Boltzmann transport (42 atoms, 10 bands, 567 irreducible k-points): 8 s on 4 vCPUs (AMD EPYC).", "Together these used 1.9 vCPU-hours."]}}